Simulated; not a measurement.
{"formula": "La2SiO4(CO3)", "space_group": "P-1", "property": "electronic permittivity and Born charges", "method": {"name": "HSE06 perturbation theory, with the ions held, on the structure from r²SCAN", "program": "dft", "known_error": "In our tests of HSE06 on 19 crystals without moments, the electronic permittivity was typically 2% from the measured one, and at worst 35% too low."}, "notes": ["The indices and the reflectance, at normal incidence, hold well below the gap and above the vibrations, and the polarisability is by Clausius and Mossotti's relation. A single permittivity is a mean over directions, and the single index and the reflectance follow from the mean electronic permittivity. The principal indices are listed lowest first, and the birefringence is their spread.", "Tensors have x along a and y in the plane of a and b, and a Born tensor is that of the atom at its site's listed position, with a row for each direction of the field. An element's sites are numbered in the structure's order.", "The structure's stability wasn't tested in HSE06.", "The remaining notes are on the crystal's structure and ground state.", "The gap in r²SCAN is typically 20 to 30% too narrow, by our tests."], "structure": {"cell": {"a": 6.751, "b": 6.759, "c": 7.028, "alpha": 94.42, "beta": 117.38, "gamma": 90.76}, "sites": [["La", "2i", 0.2177, 0.361, 0.2888], ["La", "2i", 0.2496, 0.0956, 0.7886], ["Si", "2i", 0.2471, 0.8502, 0.2711], ["C", "2i", 0.3155, 0.5969, 0.7666], ["O", "2i", 0.0141, 0.723, 0.1013], ["O", "2i", 0.1628, 0.0181, 0.3987], ["O", "2i", 0.1735, 0.7255, 0.7531], ["O", "2i", 0.2407, 0.4244, 0.6617], ["O", "2i", 0.3647, 0.9706, 0.1539], ["O", "2i", 0.4036, 0.6916, 0.4278], ["O", "2i", 0.475, 0.3613, 0.1201]], "relaxed_in": "r²SCAN", "starting_structure": "a guess, made by putting other elements into another crystal's structure, and relaxing or resizing it with learned potentials"}, "values": {"electronic_permittivity": 3.29, "refractive_index": 1.81, "principal_refractive_indices": [1.759, 1.835, 1.847], "birefringence": 0.089, "reflectance_below_the_gap": 0.084, "electronic_polarisability_Å3_per_formula_unit": 14.7, "electronic_permittivity_tensor": [[3.34, -0.02, 0.11], [-0.02, 3.35, 0.09], [0.11, 0.09, 3.18]], "born_charges_e": [{"site": "La1", "mean": 4.13, "tensor": [[4.17, 0.21, 0.18], [0.11, 3.98, 0.25], [0.28, 0.08, 4.24]]}, {"site": "La2", "mean": 4.14, "tensor": [[4.14, 0, -0.01], [0.05, 4.24, -0.09], [-0.06, 0.13, 4.05]]}, {"site": "Si", "mean": 3.22, "tensor": [[3.36, 0.13, -0.04], [-0.09, 3.37, -0.19], [0, -0.04, 2.93]]}, {"site": "C", "mean": 2.58, "tensor": [[3.01, -0.71, 1.09], [-0.45, 3.15, 1.1], [0.97, 0.83, 1.58]]}, {"site": "O1", "mean": -2.17, "tensor": [[-2.17, 0.11, -0.41], [0.13, -1.84, -0.35], [-0.42, -0.35, -2.51]]}, {"site": "O2", "mean": -2.21, "tensor": [[-2.18, 0.03, 0.23], [0.09, -2.21, -0.31], [0.25, -0.4, -2.22]]}, {"site": "O3", "mean": -1.8, "tensor": [[-2.31, 0.75, -0.23], [0.65, -2.28, -0.09], [-0.21, -0.14, -0.8]]}, {"site": "O4", "mean": -1.9, "tensor": [[-1.14, -0.14, 0.08], [-0.18, -2.89, -0.67], [0.07, -0.53, -1.68]]}, {"site": "O5", "mean": -2.14, "tensor": [[-2.61, -0.25, 0.39], [-0.14, -1.85, 0.46], [0.34, 0.44, -1.97]]}, {"site": "O6", "mean": -2.09, "tensor": [[-1.77, 0.12, -0.64], [0.13, -2.46, 0.35], [-0.63, 0.35, -2.02]]}, {"site": "O7", "mean": -1.77, "tensor": [[-2.51, -0.24, -0.64], [-0.3, -1.2, -0.46], [-0.59, -0.37, -1.6]]}]}, "ground_state": {"method": "r²SCAN", "program": "dft", "energy_above_hull_meV_per_atom": 0, "magnetic_order": "none"}, "run_times": {"this_property": ["HSE06 single point (22 atoms, 12 k-points): 20 s on 16 vCPUs (AMD EPYC).", "HSE06 DFPT permittivity and Born charges with their ground state (22 atoms, 12 k-points, further k-points of its own for the field's response): 80 s on 16 vCPUs (AMD EPYC).", "Together these used 27 vCPU-minutes."]}}